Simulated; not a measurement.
{"formula": "WSeS", "space_group": "P-3m1", "property": "Raman spectrum", "method": {"name": "harmonic modes at Γ, from force constants by displacements in r²SCAN+rVV10, and Born charges and Raman tensors by perturbation theory in r²SCAN, with Placzek's formula for a powder's areas at 532 nm and 300 K, off resonance", "program": "Our DFT code, with our own scripts for the modes, their symmetries and their areas", "known_error": "In our tests on 40 insulators, half of 110 measured Raman lines were met within 1.4%, and nine in ten within 7%; the line of largest area was the one that is measured strongest in 8 of 10 crystals (whose spectra we took from memory), and no efficiency was set against a measured one."}, "notes": ["Strongest means of largest area. Widths aren't calculated, and a narrow line may stand taller.", "Only a few kinds of bond are examined in naming a mode's motion, so it may also stretch others.", "The values leave out spin–orbit coupling."], "caution": "Some of these results are doubtful; see the notes after them.", "values": {"lines_allowed_by_symmetry": 6, "strongest_line_cm-1": 286, "strongest_line_percent_of_area": 48, "strongest_line_efficiency_1e-9_per_cm_per_sr": 1900, "total_efficiency_1e-9_per_cm_per_sr": 3900, "lines": [{"frequency_cm-1": 23, "symmetry": "Eg", "area_percent_of_strongest": null, "kinetic_energy_and_motion": "W 63%, Se 27%"}, {"frequency_cm-1": 40, "symmetry": "A1g", "area_percent_of_strongest": null, "kinetic_energy_and_motion": "W 63%, Se 26%"}, {"frequency_cm-1": 205, "symmetry": "Eg", "area_percent_of_strongest": 14, "kinetic_energy_and_motion": "Se 71%, W 16%; stretches W–Se"}, {"frequency_cm-1": 286, "symmetry": "A1g", "area_percent_of_strongest": 100, "kinetic_energy_and_motion": "Se 74%, W 21%; stretches W–Se"}, {"frequency_cm-1": 331, "symmetry": "Eg", "area_percent_of_strongest": 69, "kinetic_energy_and_motion": "S 77%, W 21%; stretches W–S"}, {"frequency_cm-1": 425, "symmetry": "A1g", "area_percent_of_strongest": 24, "kinetic_energy_and_motion": "S 84%, W 16%; stretches W–S"}], "optical_modes_by_where_symmetry_allows_them": {"Raman": "3A1g + 3Eg", "infrared": "2A2u + 2Eu"}, "mean_electronic_permittivity": 11.23}, "structure": {"cell": {"a": 3.234, "c": 12.83}, "sites": [["W", "2d", "1/3", "2/3", 0.2402], ["Se", "2d", "1/3", "2/3", 0.6274], ["S", "2d", "1/3", "2/3", 0.879]], "relaxed_in": "r²SCAN+rVV10", "starting_structure": "a calculated one from the Materials Project"}, "ground_state": {"method": "r²SCAN+rVV10", "program": "our DFT code", "energy_above_hull_meV_per_atom": 11, "magnetic_order": "none"}, "notes_on_the_results": {"notes": ["Its lines under 50 cm⁻¹ aren't counted among the strongest, in the shares or in the efficiencies. They lie close to the laser's own line, and their areas go nearly as the inverse square of an unsure frequency. As calculated, and in percent of the strongest line above 50 cm⁻¹, those areas are 13 at 23 and 2 at 40 cm⁻¹.", "The line at 331 cm⁻¹ is 69% as strong as the strongest, so the calculation's error could make them change places.", "In the vibration at 286 cm⁻¹, with the largest move of an atom taken as 0.1 Å, the first-order changes of length include +0.09 Å for W–Se (2.52 Å long).", "With a least direct gap of only 1.77 eV in r²SCAN+rVV10, the Raman strengths are rough, and in our test a gap of 1.2 eV gave ZnO the wrong strongest line. They grow fast as a gap narrows, so any error in the gap shows in them, and a laser of 2.33 eV that is near the real gap, or above it, gives other strengths, by resonance.", "A separate calculation of its harmonic spectrum, by frozen waves, found no imaginary mode at its own wavevectors.", "The remaining notes are on the crystal's structure and ground state.", "Only estimates put some other structures of this formula higher, so one may still be lower. They rest on stored DFT results in VASP's r²SCAN+rVV10, shifted by a fit to the scale of our DFT code's r²SCAN+rVV10. Only the shift depends on structures that a learned potential relaxed.", "At its size, the gap in r²SCAN+rVV10 is typically 20 to 40% too narrow, by our tests, and can be under half the real one."]}, "run_times": {"this_property": ["Our DFT code, r²SCAN+rVV10 finite-difference Γ-point phonons with their ground state (6 atoms, 225 k-points): 17 s on 16 vCPUs (AMD EPYC).", "Our DFT code, r²SCAN DFPT permittivity and Born charges with their ground state (6 atoms, 225 k-points, further k-points of its own for the field's response): 11 s on 16 vCPUs (AMD EPYC).", "Our DFT code, r²SCAN DFPT Raman tensors and χ⁽²⁾ with their ground state (6 atoms, 98 k-points, 243-point k-mesh for the density and further k-points of its own for the field's response): 54 s on 16 vCPUs (AMD EPYC).", "Together these used 22 vCPU-minutes."]}}